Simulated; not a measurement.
{"formula": "SrAg2HfF8", "space_group": "Pmmm", "property": "band gap", "method": {"name": "HSE06, without phonons or spin–orbit coupling, but for the values that name the coupling", "program": "dft"}, "notes": ["The change that spin–orbit coupling makes to the gap is from HSE06 made self-consistent with it.", "Coordinates of k are in the reciprocal axes of the conventional cell."], "values": {"band_gap_eV": 4.46, "gap_type": "indirect", "valence_top_at": "zone-boundary point k = (0.5, 0, 0.5)", "conduction_bottom_at": "Γ", "least_direct_gap_eV": 4.51, "least_direct_gap_at": "Γ", "band_gap_with_spin_orbit_eV": 4.38, "least_direct_gap_with_spin_orbit_eV": 4.43}, "structure": {"cell": {"a": 3.805, "b": 5.875, "c": 7.804}, "sites": [["Ag", "2q", 0, 0, 0.2442], ["Sr", "1f", 0.5, 0.5, 0], ["Hf", "1h", 0.5, 0.5, 0.5], ["F", "2m", 0, 0.251, 0], ["F", "2n", 0, 0.3059, 0.5], ["F", "4v", 0.5, 0.2862, 0.2919]], "relaxed_in": "r²SCAN", "starting_structure": "a calculated one from the Alexandria database"}, "ground_state": {"method": "r²SCAN", "program": "dft", "energy_above_hull_meV_per_atom": 74, "band_gap_eV": 2.9, "band_gap_with_spin_orbit_eV": 2.82, "magnetic_order": "none"}, "notes_on_the_results": {"on_the_method": {"known_error": "In our tests on ten ionic halides to which it gave 4 to 6 eV, HSE06 was 1.1 to 2.6 eV narrower than the measured band gap."}}, "run_times": {"this_property": ["HSE06 single point with band energies, 2 runs (12 atoms): 12 s (45 k-points, bands at 1 k-point) and 23 s (72 k-points, bands at 4 k-points) on 16 vCPUs (AMD EPYC).", "HSE06+SOC single point with band energies (12 atoms, 45 k-points, bands at 1 k-point): 58 s on 16 vCPUs (AMD EPYC).", "Together these used 25 vCPU-minutes."]}}